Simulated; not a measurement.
{"material": "amorphous La₀.₆Lu₀.₄O₁.₅ on monolayer MoS₂", "family": "amorphous insulators on monolayer channels", "design": {"channel": "MoS2", "host": "La", "guest": "Lu", "share": 0.4, "nitrogen": 0}, "what": "band alignment of amorphous La₀.₆Lu₀.₄O₁.₅ and monolayer MoS₂, as the mean of 16 stacks", "method": "A stack is periodic, with one perfect trigonal prismatic sheet of 12 formula units between the two faces of a film of the insulator. The film was melted and quenched alone by the learned potential PET-MAD, with every mass set to 25 u, and four hydrogens on each face, which extra anions balance (two H₂O in an oxide). Restraints kept it within 21 Å, the anions apart, and each hydrogen on an anion near its face. That potential, with D3's dispersion, laid the sheet on the film and set the stack's height. Then r²SCAN+rVV10 relaxed its atoms for up to about eight steps at Γ, and r²SCAN at one other k-point lined up the sheet and the film's middle by the potentials at their atoms. The insulator's edges are medians over 6 cells of the glass alone, which PET-MAD quenched and r²SCAN relaxed. They are from PBE0 with 1/ε∞ of exact exchange, in one snapshot of PET-MAD's zero-point and 300 K vibrations. The sheet is cut from the 2H crystal, as r²SCAN+rVV10 relaxes that. Its edges are the free sheet's in HSE06, each moved as spin–orbit coupling moves r²SCAN's. The code is our DFT code, but for the crystal, the spin–orbit shifts and the glass's ε∞, which are VASP's. The optical permittivity is from r²SCAN in VASP.", "check_against_measurements": {"summary": "This method failed its check, against 20 barriers for holes by photoemission on MoS₂ and WS₂ of one or more layers. A change of insulator was 1.31 eV off (root mean square), where 0.5 was allowed and predicting no change gives 1.28. The values were 1.0 eV off, and the worst, one each of TiO₂ and ZnO, 2.5 eV. Three changes of channel on silica were 0.95 eV off, against 0.57. Six conduction edges by internal photoemission were from 0.4 eV too low to 1.4 eV too high. These figures are from before hydrogen was tethered to the anions in the melt. The channel's gap, which the barrier for electrons subtracts, is unchecked, as are the density, the permittivity and the bonds.", "properties": {}}, "caveats": ["The barriers rest on the dipoles of the film's faces, which the potential and the assumed amount of hydrogen set, and the standard errors leave that out. The potential feels no long-range field, and nothing keeps a film unpolarised. So a stack's barriers are for the film's middle, between faces whose own can differ by 2 eV. An insulator that is grown on a sheet may meet it quite differently, and its screening of the sheet's gap isn't included.", "A stack has a gap if r²SCAN gives it over 0.3 eV at its one k-point. The others are averaged in, and the mean is unsound if they are the majority.", "By our own rule, a cell is partly crystallised if its cations' strongest Bragg peak is over half a perfect crystal's. Glassy ones have 0.15 to 0.4 of it, and some lie between.", "The hybrid's gaps of these glasses can miss those of real films by about 2 eV either way. Silica's is 9.9 eV against a measured 8.9 (Afanas'ev and Stesmans, 2000).", "The quick quench leaves defects in some films, such as molecules of water, or silicon with under four anions."], "percent_of_stacks_with_a_gap": 87.5, "channel_gap_ev": 2.088, "values": {"electron_barrier_ev": 3.672, "hole_barrier_ev": -0.515, "insulator_gap_ev": 5.245, "density_g_cm3": 7.266, "optical_permittivity": 4.047}, "standard_errors_of_sampling": {"electron_barrier_ev": 0.093, "hole_barrier_ev": 0.067, "insulator_gap_ev": 0.054, "density_g_cm3": 0.076, "optical_permittivity": 0.042}, "standard_deviation_between_stacks_ev": 0.249, "with_the_glass_edges_from": {"r2scan": {"electron_barrier_ev": 3.102, "hole_barrier_ev": -1.502}, "hse06": {"electron_barrier_ev": 3.393, "hole_barrier_ev": -0.73}, "dielectric_dependent_pbe0_at_rest": {"electron_barrier_ev": 3.732, "hole_barrier_ev": -0.364}}, "partly_crystallised_but_counted_with_the_rest": {"stacks": "7 of 16", "cells_of_the_glass": "1 of 6"}, "estimate_for_four_sheets": {"how": "No such stack was calculated. Four free sheets' edges are placed by the potentials at their outermost sheet's atoms, in the monolayer's line-up. They are from a 6×6 k-mesh, which can widen the gap by about 0.1 eV.", "electron_barrier_ev": 3.68, "hole_barrier_ev": 0.025, "channel_gap_ev": 1.541}, "definitions": "The barrier for holes is the channel's valence edge less the insulator's, and that for electrons is the insulator's conduction edge less the channel's. By our own rule, the glass's valence edge passes over one filled level for every 20 anions, which in oxides usually puts it 0.2 to 0.7 eV under the highest, and with nitrogen can put it further. Its conduction edge passes over up to as many empty levels that are spread over fewer than ten atoms.", "run_times": ["r²SCAN and HSE06 on the channel in our DFT code, 2 runs (3 to 12 atoms): 8 to 30 s each on 16 vCPUs (AMD EPYC, Intel Xeon).", "melt, quench and vibrations of the glass with PET-MAD, 6 runs (95 atoms): 1,756 to 2,484 s each on 4 vCPUs (AMD EPYC).", "r²SCAN relaxation of the glass in our DFT code, 6 runs (95 atoms): 167 to 783 s each on 16 vCPUs (AMD EPYC).", "levels of the glass in our DFT code, once with HSE06 and twice with dielectric-dependent PBE0, 6 runs (95 atoms): 409 to 747 s each on 16 vCPUs (AMD EPYC, Intel Xeon).", "melt and quench of the film with PET-MAD, 16 runs (112 atoms): 1,248 to 2,432 s each on 4 vCPUs (AMD EPYC).", "relaxation of the sheet on the film with PET-MAD and D3, 16 runs (148 atoms): 366 to 640 s each on 4 vCPUs (AMD EPYC).", "r²SCAN+rVV10 relaxation of the stack in our DFT code, 16 runs (148 atoms): 103 to 236 s each on 16 vCPUs (AMD EPYC, Intel Xeon)."]}